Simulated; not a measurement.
{"formula": "AgHgSBr", "space_group": "Pmma", "property": "orbital make-up of the electronic states", "method": {"name": "r²SCAN+rVV10, with Löwdin's projections of the states", "program": "our DFT code", "known_error": "In our tests on 61 crystals, our DFT code and VASP agreed within 0.05 eV on a centre and 1 point on a share nine times in ten, but another choice of orbitals often changes a share by 10 to 60% of itself, and typically moves a centre by 0.1 eV, or by 0.3 for an early metal's d and 0.7 for a metal's p."}, "notes": ["Our DFT code projects the states on free atoms' orbitals, made orthogonal by Löwdin's method, and our own script averages over energy, so counts and shares are approximate.", "A shell's centre is the mean energy of the middle 80% of its filled states, over all its element's atoms, and its marks are the means around their 10% and 90% points. Its count includes its share of the bonds, so a formally empty shell has one too.", "Energies are from the valence-band top, and states are counted down to −12 eV, or −17 for Hg 5d, S 3p and Br 4p. A shell may have gaps between its marks, so its centre is a mean and needn't be a level. Weight in a distant band can pull a mark far out, and the centre too.", "The shares of the highest filled and the lowest empty state are means over any states that are degenerate with them. Those within 0.3 eV can differ, since a flatter band nearby can outweigh that state.", "These states are calculated without spin–orbit coupling, which would split Br 4p and Hg 5d.", "The remaining notes are on the crystal's structure and ground state.", "A real form can lie above another if it is made at high pressure or temperature. DFT can also misrank two forms, as r²SCAN puts rutile above anatase, and hcp Co above bcc.", "r²SCAN+rVV10 puts Cu's and Ag's filled d levels too high, so such a compound's gap is typically 0.6 to 1.1 eV too narrow, and can close."], "caution": "Some of these results are doubtful; see the notes after them.", "structure": {"cell": {"a": 9.209, "b": 4.711, "c": 9.61}, "sites": [["Ag", "4i", 0.0864, 0, 0.2898], ["Hg", "2b", 0, 0.5, 0], ["Hg", "2f", 0.25, 0.5, 0.7277], ["S", "4j", -0.008, 0.5, 0.7521], ["Br", "2e", 0.25, 0, 0.0109], ["Br", "2e", 0.25, 0, 0.5259]], "relaxed_in": "r²SCAN+rVV10", "starting_structure": "a measured one from the Crystallography Open Database"}, "values": {"filled_shells": {"Ag 4d": {"electrons_per_atom": 9.9, "centre_eV": -2.62, "lower_mark_eV": -4.0, "upper_mark_eV": -1.0}, "Hg 5d": {"electrons_per_atom": 9.9, "centre_eV": -6.4, "lower_mark_eV": -7.2, "upper_mark_eV": -5.2}, "S 3p": {"electrons_per_atom": 4.8, "centre_eV": -3.02, "lower_mark_eV": null, "upper_mark_eV": -0.5}, "Br 4p": {"electrons_per_atom": 5.7, "centre_eV": -1.98, "lower_mark_eV": -4.1, "upper_mark_eV": -0.6}}, "shares_within_0.3_eV_of_the_valence_band_top_percent": {"Ag 4d": 32, "S 3p": 31, "Br 4p": 30, "Hg 5d": 2, "the rest": 5}, "shares_within_0.3_eV_of_the_conduction_band_bottom_percent": {"S 3p": 19, "Hg 5d": 5, "Br 4p": 5, "Ag 4d": 1, "the rest": 70}, "shares_of_the_highest_filled_state_percent": {"S 3p": 37, "Ag 4d": 35, "Br 4p": 21, "Hg 5d": 2, "the rest": 5}, "shares_of_the_lowest_empty_state_percent": {"S 3p": 18, "Hg 5d": 6, "Br 4p": 4, "Ag 4d": 1, "the rest": 71}}, "ground_state": {"method": "r²SCAN+rVV10", "program": "our DFT code", "energy_above_hull_meV_per_atom": 10, "magnetic_order": "none"}, "notes_on_the_results": {"notes": ["Part of S 3p lies far down, among the s bands, which pull its lower mark down to −6.3 eV, so that isn't given as a value.", "The rest of the states lies in shells that aren't named, such as most elements' outer s, or in no orbital, as between the atoms. At the conduction-band bottom it is so large that the named shells are a poor description. Most metals' empty p shells aren't projected on, so their neighbours' counts and shares take in part of that weight.", "The remaining notes are on the crystal's structure and ground state.", "The crystal lies 10 meV per atom above another structure of this formula, one from our own calculations in space group Pbam."]}, "run_times": {"this_property": ["Our DFT code, r²SCAN+rVV10 single point with density of states (16 atoms, 54 k-points, 432-point k-mesh for the density of states): 34 s on 16 vCPUs (AMD EPYC)."]}}